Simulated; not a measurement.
{"series": "the reactions of one O vacancy (at O137, a vacancy of O) in a stack of orthorhombic Hf₀.₅Zr₀.₅O₂(100) on amorphous SiO₂, by the reagent", "what_changes": "the reagent", "about": "These values are gathered from the members' own records, and the series may have further members that aren't given here. A pair of members is compared in the methods that have both. The methods disagree on it if two put it in opposite orders, each by more than any stated margin, and it's otherwise too close to tell if one is within that margin. Signs are counted likewise. A percentage is null where the mean size is within the margin. Agreement between methods doesn't show that they're right.", "quantities": [{"quantity": "the barrier from the start, in eV", "methods_and_checks": [{"for": ["H that leaves", "a proton that strips its H"], "about": "Plane-wave PAW DFT, with waves that fade out about a cutoff of 510 eV and end at 561, the one k-point (¼, ¼, ¼) and 0.01 eV of Gaussian smearing. A learned potential proposed each route, and r²SCAN and HSE06 each relaxed its ends and its elastic band, unless a member's note says otherwise. The other hybrids are single points on HSE06's path, and the other functionals on r²SCAN's. Each member has its own lowest route, so the partner atoms can differ, as well as what the series changes. A route has a start and an end. Each is this route's own local minimum, with the reactants or the products side by side, and their lowest form can lie well under it. Against 10 measured activation energies of H₂'s reaction with dangling bonds and of the H's loss, with zero-point terms, HSE06 was 0.35 eV off on average (16% of their size). That missed our marks, but beat predicting no change between like cases. The others' mean misses were: HISS 0.36 eV (17%), r²SCAN 0.39 eV (18%). At the Si and Ge of a channel, its barriers counted from H₂ in the gas were on average 0.33 eV too low (21%), and its energies to free an H atom 0.48 eV too high (18%). Some of the measured barriers count from H₂ dissolved in the oxide, which could move that first error by 0.1 eV (6%) either way. Those are all in Si, SiGe, SiC or SiO₂, and no other material's, passivant's or step's energy was checked."}, {"for": ["H₂"], "about": "Plane-wave PAW DFT, with waves that fade out about a cutoff of 510 eV and end at 561, the one k-point (¼, ¼, ¼) and 0.01 eV of Gaussian smearing. A learned potential proposed each route, and r²SCAN and HSE06 each relaxed its ends and its elastic band, unless a member's note says otherwise. The other hybrids are single points on HSE06's path, and the other functionals on r²SCAN's. Each member has its own lowest route, so the partner atoms can differ, as well as what the series changes. A route has a start and an end. Each is this route's own local minimum, with the reactants or the products side by side, and their lowest form can lie well under it. A site alone was relaxed once from the clean stack's structure, with no search for lower forms. Against 10 measured activation energies of H₂'s reaction with dangling bonds and of the H's loss, with zero-point terms, HSE06 was 0.35 eV off on average (16% of their size). That missed our marks, but beat predicting no change between like cases. The others' mean misses were: HISS 0.36 eV (17%), r²SCAN 0.39 eV (18%). At the Si and Ge of a channel, its barriers counted from H₂ in the gas were on average 0.33 eV too low (21%), and its energies to free an H atom 0.48 eV too high (18%). Some of the measured barriers count from H₂ dissolved in the oxide, which could move that first error by 0.1 eV (6%) either way. Those are all in Si, SiGe, SiC or SiO₂, and no other material's, passivant's or step's energy was checked."}], "members": [{"member": "H that leaves", "note": "The step is H in the O vacancy → the vacancy + H on a nearby anion, in a cell of charge +1.", "HSE06": 2.99, "HISS": 3.15, "r²SCAN": 3.06}, {"member": "H₂", "note": "The step is the O vacancy + H₂ → 2 H on its cations. In HSE06 and r²SCAN the start reacted as it relaxed, so it was relaxed again with Zr45–H263 and Hf49–H262 held apart, at about a learned potential's distance. It is no minimum, and energies that count from it depend on that distance. In HSE06 and r²SCAN the start's H₂ is stretched, so it is bound to the site and not free. In HSE06 and r²SCAN the program warned that the band's barrier is doubtful. In HSE06 and r²SCAN no point of the path is higher than its start, which stands for the top. In HSE06 the path from the start has to climb at least 0.52 eV out of a well past the top, which is more than its barrier. So no rate is given that way. In HSE06 the path passes a well of at least 0.52 eV, so it is more than one step, and only one of its tops was climbed. In r²SCAN the path from the start has to climb at least 0.78 eV out of a well past the top, which is more than its barrier. So no rate is given that way. In r²SCAN the path passes a well of at least 0.78 eV, so it is more than one step, and only one of its tops was climbed.", "HSE06": 0.0, "HISS": 0.0, "r²SCAN": 0.0, "r²SCAN+rVV10": 0.0, "RPBE": 0.0}, {"member": "a proton that strips its H", "note": "The step is H in the O vacancy + H on a nearby anion → the vacancy + H₂, in a cell of charge +2. The two paths differ in whether Hf49–H263 changes, so some of the functionals' spread may come from that.", "HSE06": 1.12, "HISS": 1.26, "r²SCAN": 1.04}], "agreement": {"margin": 0.05, "all methods": {"on_each_member's_sign": {"agree": 2, "disagree": 0, "too_close_to_tell": 1}, "on_each_pair's_order": {"agree": 3, "disagree": 0}}, "HISS against HSE06": {"on_each_member's_sign": {"agree": 2, "disagree": 0, "too_close_to_tell": 1}, "on_each_pair's_order": {"agree": 3, "disagree": 0}, "mean_difference": 0.1, "mean_absolute_difference_as_percent_of_the_mean_size": 7.3, "mean_absolute_difference_in_changes_between_members_as_percent_of_their_mean_size": 5.4}, "r²SCAN against HSE06": {"on_each_member's_sign": {"agree": 2, "disagree": 0, "too_close_to_tell": 1}, "on_each_pair's_order": {"agree": 3, "disagree": 0}, "mean_difference": -0.00333, "mean_absolute_difference_as_percent_of_the_mean_size": 3.6, "mean_absolute_difference_in_changes_between_members_as_percent_of_their_mean_size": 5.0}}}, {"quantity": "the reverse barrier, in eV", "methods_and_checks": [{"for": ["H that leaves", "a proton that strips its H"], "about": "Plane-wave PAW DFT, with waves that fade out about a cutoff of 510 eV and end at 561, the one k-point (¼, ¼, ¼) and 0.01 eV of Gaussian smearing. A learned potential proposed each route, and r²SCAN and HSE06 each relaxed its ends and its elastic band, unless a member's note says otherwise. The other hybrids are single points on HSE06's path, and the other functionals on r²SCAN's. Each member has its own lowest route, so the partner atoms can differ, as well as what the series changes. A route has a start and an end. Each is this route's own local minimum, with the reactants or the products side by side, and their lowest form can lie well under it. Against 10 measured activation energies of H₂'s reaction with dangling bonds and of the H's loss, with zero-point terms, HSE06 was 0.35 eV off on average (16% of their size). That missed our marks, but beat predicting no change between like cases. The others' mean misses were: HISS 0.36 eV (17%), r²SCAN 0.39 eV (18%). At the Si and Ge of a channel, its barriers counted from H₂ in the gas were on average 0.33 eV too low (21%), and its energies to free an H atom 0.48 eV too high (18%). Some of the measured barriers count from H₂ dissolved in the oxide, which could move that first error by 0.1 eV (6%) either way. Those are all in Si, SiGe, SiC or SiO₂, and no other material's, passivant's or step's energy was checked."}, {"for": ["H₂"], "about": "Plane-wave PAW DFT, with waves that fade out about a cutoff of 510 eV and end at 561, the one k-point (¼, ¼, ¼) and 0.01 eV of Gaussian smearing. A learned potential proposed each route, and r²SCAN and HSE06 each relaxed its ends and its elastic band, unless a member's note says otherwise. The other hybrids are single points on HSE06's path, and the other functionals on r²SCAN's. Each member has its own lowest route, so the partner atoms can differ, as well as what the series changes. A route has a start and an end. Each is this route's own local minimum, with the reactants or the products side by side, and their lowest form can lie well under it. A site alone was relaxed once from the clean stack's structure, with no search for lower forms. Against 10 measured activation energies of H₂'s reaction with dangling bonds and of the H's loss, with zero-point terms, HSE06 was 0.35 eV off on average (16% of their size). That missed our marks, but beat predicting no change between like cases. The others' mean misses were: HISS 0.36 eV (17%), r²SCAN 0.39 eV (18%). At the Si and Ge of a channel, its barriers counted from H₂ in the gas were on average 0.33 eV too low (21%), and its energies to free an H atom 0.48 eV too high (18%). Some of the measured barriers count from H₂ dissolved in the oxide, which could move that first error by 0.1 eV (6%) either way. Those are all in Si, SiGe, SiC or SiO₂, and no other material's, passivant's or step's energy was checked."}], "members": [{"member": "H that leaves", "note": "The step is H in the O vacancy → the vacancy + H on a nearby anion, in a cell of charge +1.", "HSE06": 0.41, "HISS": 0.47, "r²SCAN": 0.41}, {"member": "H₂", "note": "The step is the O vacancy + H₂ → 2 H on its cations. In HSE06 and r²SCAN the start reacted as it relaxed, so it was relaxed again with Zr45–H263 and Hf49–H262 held apart, at about a learned potential's distance. It is no minimum, and energies that count from it depend on that distance. In HSE06 and r²SCAN the start's H₂ is stretched, so it is bound to the site and not free. In HSE06 and r²SCAN the program warned that the band's barrier is doubtful. In HSE06 and r²SCAN no point of the path is higher than its start, which stands for the top. In HSE06 the path from the start has to climb at least 0.52 eV out of a well past the top, which is more than its barrier. So no rate is given that way. In HSE06 the path passes a well of at least 0.52 eV, so it is more than one step, and only one of its tops was climbed. In r²SCAN the path from the start has to climb at least 0.78 eV out of a well past the top, which is more than its barrier. So no rate is given that way. In r²SCAN the path passes a well of at least 0.78 eV, so it is more than one step, and only one of its tops was climbed.", "HSE06": 2.05, "HISS": 2.24, "r²SCAN": 2.0, "r²SCAN+rVV10": 1.99, "RPBE": 1.82}, {"member": "a proton that strips its H", "note": "The step is H in the O vacancy + H on a nearby anion → the vacancy + H₂, in a cell of charge +2. The two paths differ in whether Hf49–H263 changes, so some of the functionals' spread may come from that.", "HSE06": 0.26, "HISS": 0.3, "r²SCAN": 0.26}], "agreement": {"margin": 0.05, "all methods": {"on_each_member's_sign": {"agree": 3, "disagree": 0}, "on_each_pair's_order": {"agree": 3, "disagree": 0}}, "HISS against HSE06": {"on_each_member's_sign": {"agree": 3, "disagree": 0}, "on_each_pair's_order": {"agree": 3, "disagree": 0}, "mean_difference": 0.0967, "mean_absolute_difference_as_percent_of_the_mean_size": 10.7, "mean_absolute_difference_in_changes_between_members_as_percent_of_their_mean_size": 8.4}, "r²SCAN against HSE06": {"on_each_member's_sign": {"agree": 3, "disagree": 0}, "on_each_pair's_order": {"agree": 3, "disagree": 0}, "mean_difference": -0.0167, "mean_absolute_difference_as_percent_of_the_mean_size": 1.8, "mean_absolute_difference_in_changes_between_members_as_percent_of_their_mean_size": 2.8}}}, {"quantity": "the reaction energy, in eV", "methods_and_checks": [{"for": ["H that leaves", "a proton that strips its H"], "about": "Plane-wave PAW DFT, with waves that fade out about a cutoff of 510 eV and end at 561, the one k-point (¼, ¼, ¼) and 0.01 eV of Gaussian smearing. A learned potential proposed each route, and r²SCAN and HSE06 each relaxed its ends and its elastic band, unless a member's note says otherwise. The other hybrids are single points on HSE06's path, and the other functionals on r²SCAN's. Each member has its own lowest route, so the partner atoms can differ, as well as what the series changes. A route has a start and an end. Each is this route's own local minimum, with the reactants or the products side by side, and their lowest form can lie well under it. Against 10 measured activation energies of H₂'s reaction with dangling bonds and of the H's loss, with zero-point terms, HSE06 was 0.35 eV off on average (16% of their size). That missed our marks, but beat predicting no change between like cases. The others' mean misses were: HISS 0.36 eV (17%), r²SCAN 0.39 eV (18%). At the Si and Ge of a channel, its barriers counted from H₂ in the gas were on average 0.33 eV too low (21%), and its energies to free an H atom 0.48 eV too high (18%). Some of the measured barriers count from H₂ dissolved in the oxide, which could move that first error by 0.1 eV (6%) either way. Those are all in Si, SiGe, SiC or SiO₂, and no other material's, passivant's or step's energy was checked."}, {"for": ["H₂"], "about": "Plane-wave PAW DFT, with waves that fade out about a cutoff of 510 eV and end at 561, the one k-point (¼, ¼, ¼) and 0.01 eV of Gaussian smearing. A learned potential proposed each route, and r²SCAN and HSE06 each relaxed its ends and its elastic band, unless a member's note says otherwise. The other hybrids are single points on HSE06's path, and the other functionals on r²SCAN's. Each member has its own lowest route, so the partner atoms can differ, as well as what the series changes. A route has a start and an end. Each is this route's own local minimum, with the reactants or the products side by side, and their lowest form can lie well under it. A site alone was relaxed once from the clean stack's structure, with no search for lower forms. Against 10 measured activation energies of H₂'s reaction with dangling bonds and of the H's loss, with zero-point terms, HSE06 was 0.35 eV off on average (16% of their size). That missed our marks, but beat predicting no change between like cases. The others' mean misses were: HISS 0.36 eV (17%), r²SCAN 0.39 eV (18%). At the Si and Ge of a channel, its barriers counted from H₂ in the gas were on average 0.33 eV too low (21%), and its energies to free an H atom 0.48 eV too high (18%). Some of the measured barriers count from H₂ dissolved in the oxide, which could move that first error by 0.1 eV (6%) either way. Those are all in Si, SiGe, SiC or SiO₂, and no other material's, passivant's or step's energy was checked."}], "members": [{"member": "H that leaves", "note": "The step is H in the O vacancy → the vacancy + H on a nearby anion, in a cell of charge +1.", "HSE06": 2.58, "HISS": 2.68, "r²SCAN": 2.65}, {"member": "H₂", "note": "The step is the O vacancy + H₂ → 2 H on its cations. In HSE06 and r²SCAN the start reacted as it relaxed, so it was relaxed again with Zr45–H263 and Hf49–H262 held apart, at about a learned potential's distance. It is no minimum, and energies that count from it depend on that distance. In HSE06 and r²SCAN the start's H₂ is stretched, so it is bound to the site and not free. In HSE06 and r²SCAN the program warned that the band's barrier is doubtful. In HSE06 and r²SCAN no point of the path is higher than its start, which stands for the top. In HSE06 the path from the start has to climb at least 0.52 eV out of a well past the top, which is more than its barrier. So no rate is given that way. In HSE06 the path passes a well of at least 0.52 eV, so it is more than one step, and only one of its tops was climbed. In r²SCAN the path from the start has to climb at least 0.78 eV out of a well past the top, which is more than its barrier. So no rate is given that way. In r²SCAN the path passes a well of at least 0.78 eV, so it is more than one step, and only one of its tops was climbed.", "HSE06": -2.05, "HISS": -2.24, "r²SCAN": -2.0, "r²SCAN+rVV10": -1.99, "RPBE": -1.82}, {"member": "a proton that strips its H", "note": "The step is H in the O vacancy + H on a nearby anion → the vacancy + H₂, in a cell of charge +2. The two paths differ in whether Hf49–H263 changes, so some of the functionals' spread may come from that.", "HSE06": 0.86, "HISS": 0.96, "r²SCAN": 0.78}], "agreement": {"margin": 0.05, "all methods": {"on_each_member's_sign": {"agree": 3, "disagree": 0}, "on_each_pair's_order": {"agree": 3, "disagree": 0}}, "HISS against HSE06": {"on_each_member's_sign": {"agree": 3, "disagree": 0}, "on_each_pair's_order": {"agree": 3, "disagree": 0}, "mean_difference": 0.00333, "mean_absolute_difference_as_percent_of_the_mean_size": 7.1, "mean_absolute_difference_in_changes_between_members_as_percent_of_their_mean_size": 6.3}, "r²SCAN against HSE06": {"on_each_member's_sign": {"agree": 3, "disagree": 0}, "on_each_pair's_order": {"agree": 3, "disagree": 0}, "mean_difference": 0.0133, "mean_absolute_difference_as_percent_of_the_mean_size": 3.6, "mean_absolute_difference_in_changes_between_members_as_percent_of_their_mean_size": 3.2}}}]}